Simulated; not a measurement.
{"fragment": "TaBr5", "formula": "TaBr5", "covered_by": "Si*, 18 in the cell, or 11.8 a nm²", "face": "TaSi₂(10-12)", "about": "Part of a network of reactions for the thermal atomic layer deposition of TaSi2 on itself. The slab was cut from the crystal at rev-vdW-DF2's lattice (a = 4.800, c = 6.586 Å), and is 7.6 Å thick, with its lowest 52% of atoms held and Si outermost. In rev-vdW-DF2 it had the lowest surface energy of 24 endings of 6 low-index faces that aren't polar, each in its smallest cell, at chemical potentials midway between those of the film's equilibria with its two neighbouring solids. In rev-vdW-DF2's tests of this slab with Cl, CO and an adatom, a finer k-mesh than the energies' moved an energy of adsorption by up to 0.009 eV (0.6%), a wider cell (where the site was the same) by 0.01 eV (0.7%), and more held layers by 0.06 eV (3.8%), where the percentages are of those energies' mean size.", "method": "Plane-wave PAW DFT in our DFT code. rev-vdW-DF2 made the structures and vibrations, from starts that learned potentials proposed, and r²SCAN+rVV10, optB88-vdW and RPBE are single points on those structures. optB88-vdW is close kin to rev-vdW-DF2, so their agreement shows little. RPBE has no dispersion, so it binds large fragments too weakly, to the slab and to each other. A star marks what is adsorbed. Energies are electronic, with no zero-point energy unless they say so. PET-MAD ran with D3 dispersion. The slab is Ta27Si60, with its lowest 45 atoms held, in a cell of 1.53 nm² by 27.5 Å, with a dipole correction. Its k-mesh is 2×2 shifted for structures and 3×3 shifted for energies, which are extrapolated from a Gaussian smearing of 0.2 eV. Each energy had a search for lower electronic states. rev-vdW-DF2's also tested for a magnet, and the other methods have spin only where it found one. In a bond or a structure the slab's atoms are marked (s) and the layer's (l), and z is from the slab's highest atom under the layer alone. Atoms count as bonded within 1.22 times the sum of their covalent radii plus 0.1 Å, and hollows of different stacking aren't told apart. Wavenumbers are with the slab held still, so by the reduced mass the stretch of a bond to one of its atoms is too low, by up to about half where that atom is much the lighter. The layer is held still too, so the stretch of a heavy atom's bond to one of its light atoms can be several times too low. The layer serves as the surface. Its atoms stay near their places in the lowest arrangement found in which all touch the slab, and none of the slab's moves by over about 1.8 Å. Each energy is taken against that layer alone. Whatever the equation names is added to the whole layer. Whether such a layer would form, or last at a process's temperature, isn't tested here.", "the_layer_alone_in_rev-vdW-DF2": {"copies_by_their_bonds": {"Si to 1 Si and 1 Ta": 5, "Si to 3 Si and 1 Ta": 4, "Si to 2 Si and 2 Ta": 4, "Si to 1 Si": 2, "Si to 4 Si and 2 Ta": 1, "Si to 1 Si and 2 Ta": 1, "no bond to the slab": 1}, "contacts_of_bonding_length_between_copies": {"Si–Si": 20}, "it_rebuilds_the_face": "It moves atoms of the slab by up to about 1.6 Å."}, "known_errors": ["Against 9 binding energies of H, O and small molecules on Ru, Rh and Ir, derived from measurements, the mean absolute error was 0.33 eV (29% of the mean size) in rev-vdW-DF2, 0.49 (43%) in r²SCAN+rVV10, 0.33 (29%) in optB88-vdW and 0.29 (25%) in RPBE. In rev-vdW-DF2, all of them were too strong. RPBE's error is mostly that of NH₃ and two alkanes, which it binds too weakly or not at all. In rev-vdW-DF2, 7 differences between them of over 0.2 eV (0.61 on average) were 25% off, and 100% had the right sign. So rev-vdW-DF2 missed our pass mark (0.2 eV and 25%, with differences under 50% off and 85% right in sign). Trends between faces are barely tested. No measured case had a halogen, a precursor or a large ligand, or was on Mo or a compound.", "In all 26 whole reactions that were checked against tabulated enthalpies (of metal halides, carbonyls and RuO₄), all four methods put the way from the gaseous precursor to the film too far uphill, by a mean 1.6 to 1.9 eV a molecule (47% to 57% of the mean size). Their spread doesn't show this error, and how it's shared among the steps is unknown.", "That check is of clean faces. Among spectators only two values were checked, water's binding among O on Ru and CO's barrier to burning among O on Rh (with 0.44 of a layer, against the measured 0.5), and the mean absolute error was 0.18 eV (20% of the mean size) in rev-vdW-DF2, 0.33 (37%) in r²SCAN+rVV10, 0.18 (21%) in optB88-vdW and 0.27 (30%) in RPBE. These are too few for a pass.", "A lower arrangement may exist. A fragment that is no step's reactant has seldom had such a start.", "Of 161 random states and tops on covered faces, a search twice as long from another seed found one lower by over 0.1 eV for 29 (18%), by 1.12 eV at most, and only a higher one for 25. It found one for 1 of the 2 that had none.", "In 14 random cases with no spin in the narrower cells, VASP's r²SCAN+rVV10 gave the saddles' heights over their two ends within 0.008 eV of this program's on average (1.0% of their mean size), and 0.04 eV at worst."], "search": "The learned potential PET-MAD relaxed 112 starts, and then 96 changes to the lowest. The starts brought the free molecule down onto the layer, and as that could bond its centre to the surface, 72 more were docked. Another learned potential relaxed the lowest again, with more starts. DFT relaxed 5 of the proposed structures.", "reaction": "TaBr5(g) → TaBr5*", "its_energy_eV": {"covered": {"rev-vdW-DF2": -1.53, "r²SCAN+rVV10": -1.66, "optB88-vdW": -1.51, "RPBE": -0.04, "range": "1.62 eV, 137% of their mean size (0.15 eV without RPBE)", "signs": "agree"}, "clean": {"rev-vdW-DF2": -2.17, "r²SCAN+rVV10": -2.22, "optB88-vdW": -1.99, "RPBE": -0.33}}, "rise_from_the_clean_face_eV": {"rev-vdW-DF2": 0.63, "r²SCAN+rVV10": 0.56, "optB88-vdW": 0.48, "RPBE": 0.29, "range": "0.34 eV, 69% of their mean size (0.15 eV without RPBE)", "signs": "agree"}, "in_rev-vdW-DF2": {"bonded": "Ta to 2 Si; Br to 1 Si (×2)", "bonded_on_the_clean_face": "Ta to 4 Si and 2 Ta; Br to 1 Si (×2); Br to 1 Ta (×2)", "bonds_to_the_slab_Å": {"Ta1–Si(l)": [2.6, 2.69], "Br2–Si(l)": [2.41], "Br4–Si(l)": [2.51]}, "own_bonds_Å": {"Ta1–Br2": 2.82, "Ta1–Br3": 2.52, "Ta1–Br4": 2.69, "Ta1–Br5": 2.48, "Ta1–Br6": 2.51}, "bader_charge_e": -0.66, "bader_charges_e": {"Ta1": 1.76, "Br2": -0.53, "Br3": -0.49, "Br4": -0.47, "Br5": -0.46, "Br6": -0.48}, "work_function_eV": {"the_layer_alone": 4.92, "with_it": 5.32}, "structure_Å": "Ta1 0.00 0.00 3.32; Br2 2.71 -0.57 2.78; Br3 -0.32 -2.43 2.73; Br4 -2.56 0.23 4.12; Br5 0.56 2.39 3.67; Br6 0.50 -0.57 5.71; Si(l) -1.95 0.55 1.70; Si(l) 0.39 0.74 0.76; Si(l) 2.05 -0.98 0.50"}, "doubts": ["Some of these results are doubtful; see the notes after them."], "notes_on_the_results": {"doubts": ["In rev-vdW-DF2 1 of 4 starts of TaBr5* on the clean face didn't stay as they were. The lowest of those became TaBr4* + Br*, 0.38 eV above the given state, which may be short-lived."]}, "run_times": ["a search for a fragment's layers with the learned potential PET-MAD (120 atoms): 3,167 s on 16 vCPUs (AMD EPYC).", "anneals by molecular dynamics, and relaxations with a learned potential, and not DFT (105 atoms): 94 s on one shared H100.", "relaxations with a learned potential, and not DFT, 2 runs (105 to 111 atoms): 2 to 10 s each on one shared H100.", "rev-vdW-DF2 relaxation of a slab in our DFT code, 10 runs (105 to 111 atoms): 73 to 463 s each on 16 vCPUs (AMD EPYC, Intel Xeon).", "rev-vdW-DF2 single point on a slab in our DFT code, with a search for lower electronic states, 5 runs (105 to 111 atoms): 32 to 567 s each on 16 vCPUs (AMD EPYC, Intel Xeon).", "a search for a fragment's poses with the learned potential PET-MAD (111 atoms): 1,450 s on 16 vCPUs (AMD EPYC).", "r²SCAN+rVV10 single point on a slab in our DFT code, with a search for lower electronic states, 2 runs (105 to 111 atoms): 477 to 628 s each on 16 vCPUs (Intel Xeon).", "optB88-vdW single point on a slab in our DFT code, with a search for lower electronic states, 2 runs (105 to 111 atoms): 74 to 130 s each on 16 vCPUs (AMD EPYC, Intel Xeon).", "RPBE single point on a slab in our DFT code, with a search for lower electronic states, 2 runs (105 to 111 atoms): 79 to 113 s each on 16 vCPUs (AMD EPYC, Intel Xeon).", "rev-vdW-DF2 force constants of an adsorbate by finite differences in our DFT code (111 atoms): 902 s on 16 vCPUs (AMD EPYC)."]}